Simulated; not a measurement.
{"formula": "Fe2RuBr8", "space_group": "C2/m", "property": "electric field gradients and quadrupole couplings", "method": {"name": "r²SCAN+U+rVV10 (U = 2.5 eV on Fe)", "program": "dft", "known_error": "In our tests on 74 crystals, none a known magnet or with a U, 83 quadrupole couplings lay typically 10% from the measured ones, but small ones can be far off, and in four salts with nearly degenerate d orbitals Fe's Mössbauer splittings were mostly 1.6 to 3 times too large."}, "notes": ["The gradients are for atoms at rest. Vzz is the tensor's principal value of largest size. A coupling is the size of eQVzz/h, for the isotope's tabulated quadrupole moment Q (Stone, IAEA, INDC(NDS)-0833, 2021). A site's number counts its element's sites in the structure's order.", "The gradients are those of the magnetic state, whose order, uneven filling of the orbitals or slight distortion can give a site a gradient or an asymmetry that the structure's symmetry forbids. Where it makes a site's atoms differ, the largest is given. An NQR line leaves out the hyperfine field of that order, which would split it.", "The remaining notes are on the crystal's structure and ground state.", "r²SCAN+U+rVV10 can choose the wrong magnetic order, or give one to a crystal that really has none."], "caution": "Some of these results are doubtful; see the notes after them.", "values": {"sites": {"Fe": {"Vzz_1e21_V_per_m2": -1.13, "asymmetry": 0.49}, "Ru": {"Vzz_1e21_V_per_m2": -7.3, "asymmetry": 0.8, "isotope": "101Ru", "quadrupole_coupling_size_MHz": 81.2, "highest_NQR_line_MHz": 22.2}, "Br1": {"Vzz_1e21_V_per_m2": 29.8, "asymmetry": 0.91, "Vzz_axis": "at 32° to its shortest bond (to Fe)", "isotope": "79Br", "quadrupole_coupling_size_MHz": 222, "highest_NQR_line_MHz": 126}, "Br2": {"Vzz_1e21_V_per_m2": 21.5, "asymmetry": 0.12, "Vzz_axis": "towards a neighbouring Fe", "isotope": "79Br", "quadrupole_coupling_size_MHz": 160, "highest_NQR_line_MHz": 80.3}, "Br3": {"Vzz_1e21_V_per_m2": -30.4, "asymmetry": 0.43, "Vzz_axis": "at 89° to its shortest bond (to Fe)", "isotope": "79Br", "quadrupole_coupling_size_MHz": 227, "highest_NQR_line_MHz": 117}}}, "structure": {"cell": {"a": 13.156, "b": 7.785, "c": 6.119, "beta": 90.88}, "sites": [["Fe", "4i", 0.162, 0, 0.6175], ["Ru", "2a", 0, 0, 0], ["Br", "4i", 0.1629, 0, 0.2237], ["Br", "4i", 0.333, 0, 0.706], ["Br", "8j", 0.0734, 0.2387, 0.7682]], "relaxed_in": "r²SCAN+U+rVV10 (U = 2.5 eV on Fe)", "starting_structure": "a calculated one from the Alexandria database"}, "ground_state": {"method": "r²SCAN+U+rVV10", "program": "dft", "energy_above_hull_meV_per_atom": 90, "magnetic_order": "antiferromagnetic"}, "notes_on_the_results": {"notes": ["By Löwdin's projections, Br1's p orbital along the axis of Vzz holds 1.62 electrons, and the two across it 1.87 each on average; Br2's p orbital along the axis of Vzz holds 1.70 electrons, and the two across it 1.89 each on average; Br3's p orbital along the axis of Vzz holds 1.93 electrons, and the two across it 1.69 each on average. These counts move charge from anions to cations, so they compare only between sites with like neighbours, and to about 0.03 electron. In our tests such counts followed large changes of a gradient, but not always those of about 10%.", "Where the asymmetry is near 1, Vzz's sign and axis say little.", "The remaining notes are on the crystal's structure and ground state.", "The crystal's relaxation moved far from the starting structure.", "The electrons with a U may settle in several states, and this is the lowest that a search found in this cell.", "The crystal has moments on Ru, which has no U, and in our tests on such compounds the gap in r²SCAN+U+rVV10 was typically a third of HSE06's.", "The ground state leaves out spin–orbit coupling, which is strong on Ru, and can change or remove the moments, and with them the order and any gap."]}, "run_times": {"this_property": ["r²SCAN+U+rVV10 single point with electric field gradients (22 atoms, 72 k-points, spin-polarised): 49 s on 16 vCPUs (AMD EPYC).", "r²SCAN+U+rVV10 single point (22 atoms, 72 k-points, spin-polarised): 92 s on 16 vCPUs (AMD EPYC).", "Together these used 38 vCPU-minutes."]}}